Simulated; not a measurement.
{"formula": "Ti5Co3", "space_group": "P4/mmm", "property": "orbital make-up of the electronic states", "method": {"name": "r²SCAN, with Löwdin's projections of the states", "program": "our DFT code", "known_error": "In our tests on 61 crystals, our DFT code and VASP agreed within 0.05 eV on a centre and 1 point on a share nine times in ten, but another choice of orbitals often changes a share by 10 to 60% of itself, and typically moves a centre by 0.1 eV, or by 0.3 for an early metal's d and 0.7 for a metal's p."}, "notes": ["Our DFT code projects the states on free atoms' orbitals, made orthogonal by Löwdin's method, and our own script averages over energy, so counts and shares are approximate.", "A shell's centre is the mean energy of the middle 80% of its filled states, over all its element's atoms, and its marks are the means around their 10% and 90% points. Its count includes its share of the bonds, so a formally empty shell has one too.", "Energies are from the Fermi level, and states are counted down to −12 eV, or −17 for Ti 3d. A shell may have gaps between its marks, so its centre is a mean and needn't be a level. Weight in a distant band can pull a mark far out, and the centre too.", "Densities of states are of both spins, and are converged to about 5%, except beside narrow peaks and in dips. Those at the Fermi level are averaged over about 0.1 eV, so beside a steep edge they take in its tail.", "The rest of the states lies in shells that aren't named, such as most elements' outer s, or in no orbital, as between the atoms. Most metals' empty p shells aren't projected on, so their neighbours' counts and shares take in part of that weight.", "The remaining notes are on the crystal's structure and ground state.", "r²SCAN puts the magnetic metals Cr, Fe and Co too low in energy beside many of their compounds, so one that has been made can seem unstable, most of all where that element is among its competing phases.", "r²SCAN can give a metal moments that are too large, or that the real one lacks, and can choose the wrong order."], "values": {"filled_shells": {"Ti 3d": {"electrons_per_atom": 3.0, "centre_eV": -1.67, "lower_mark_eV": -3.6, "upper_mark_eV": -0.4}, "Co 3d": {"electrons_per_atom": 7.8, "centre_eV": -2.49, "lower_mark_eV": -3.8, "upper_mark_eV": -1.3}}, "states_at_the_fermi_level_per_eV_per_atom": 0.65, "mean_states_per_eV_per_atom_in_ranges_from_the_fermi_level": {"−1.5 to 0 eV": 1.03, "−0.3 to 0 eV": 0.75, "0 to 0.3 eV": 0.65, "0 to 1.5 eV": 1.13}, "shares_at_the_fermi_level_percent": {"Ti 3d": 66, "Co 3d": 14, "the rest": 20}, "states_at_the_fermi_level_per_eV_per_atom_of_its_element": {"Ti 3d": 0.69, "Co 3d": 0.24}}, "structure": {"cell": {"a": 2.993, "c": 12.674}, "sites": [["Ti", "1a", 0, 0, 0], ["Ti", "2g", 0, 0, 0.237], ["Ti", "2h", 0.5, 0.5, 0.3823], ["Co", "1b", 0, 0, 0.5], ["Co", "2h", 0.5, 0.5, 0.1167]], "relaxed_in": "r²SCAN", "starting_structure": "a calculated one from the Open Quantum Materials Database"}, "ground_state": {"method": "r²SCAN", "program": "our DFT code", "energy_above_hull_meV_per_atom": 10, "magnetic_order": "ferromagnetic"}, "notes_on_the_results": {"notes": ["Within 1.5 eV of the Fermi level the density of states, per eV and atom and averaged over about 0.1 eV, is highest (2.36) at the upper end of that range. Within 1.5 eV of the Fermi level it is lowest (0.53) at −0.90 eV."]}, "run_times": {"this_property": ["Our DFT code, r²SCAN single point with density of states (8 atoms, 432 k-points, 2,904-point k-mesh for the density of states, spin-polarised): 18 s on 16 vCPUs (AMD EPYC)."]}}